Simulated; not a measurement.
{"formula": "Sr2Pt4SnSi3", "space_group": "P-4m2", "property": "electric field gradients and quadrupole couplings", "method": {"name": "r²SCAN", "program": "dft", "known_error": "These runs use's own PAW data, which differ from the ground state's."}, "notes": ["The gradients are for atoms at rest. Vzz is the tensor's principal value of largest size. A coupling is the size of eQVzz/h, for the isotope's tabulated quadrupole moment Q (Stone, IAEA, INDC(NDS)-0833, 2021). A site's number counts its element's sites in the structure's order.", "Spin–orbit coupling is left out, which can move the gradients at and beside Pt and Sn. In our tests it moved some heavy elements' by next to nothing, and Bi's in Bi₂Se₃ by over half."], "caution": "Some of these results are doubtful; see the notes after them.", "structure": {"cell": {"a": 4.38, "c": 10.133}, "sites": [["Sr", "2g", 0, 0.5, 0.2449], ["Pt", "1a", 0, 0, 0], ["Pt", "1b", 0.5, 0.5, 0], ["Pt", "2g", 0, 0.5, 0.6427], ["Sn", "1c", 0.5, 0.5, 0.5], ["Si", "1d", 0, 0, 0.5], ["Si", "2g", 0, 0.5, 0.8826]], "relaxed_in": "r²SCAN", "starting_structure": "a calculated one from the Alexandria database"}, "values": {"sites": {"Sr": {"Vzz_1e21_V_per_m2": 3.02, "asymmetry": 0.05, "isotope": "87Sr", "quadrupole_coupling_size_MHz": 22.3, "highest_NQR_line_MHz": 3.71}, "Pt1": {"Vzz_1e21_V_per_m2": 13.7, "asymmetry": 0.0, "Vzz_axis": "along c"}, "Pt2": {"Vzz_1e21_V_per_m2": 13.6, "asymmetry": 0.0, "Vzz_axis": "along c"}, "Pt3": {"Vzz_1e21_V_per_m2": -9.32, "asymmetry": 0.42, "Vzz_axis": "along c (towards a neighbouring Si)"}, "Sn": {"Vzz_1e21_V_per_m2": -15.5, "asymmetry": 0.0}, "Si1": {"Vzz_1e21_V_per_m2": -2.9, "asymmetry": 0.0}, "Si2": {"Vzz_1e21_V_per_m2": -1.43, "asymmetry": 0.08}}}, "ground_state": {"method": "r²SCAN", "program": "dft", "energy_above_hull_meV_per_atom": 59, "magnetic_order": "none"}, "notes_on_the_results": {"notes": ["By Löwdin's projections in the DFT code, Pt1's d orbitals hold 9.02 electrons, and dxy + dx²−y² − (dxz + dyz)/2 − dz² is −0.09, with z along the axis of Vzz; Pt2's d orbitals hold 9.01 electrons, and dxy + dx²−y² − (dxz + dyz)/2 − dz² is −0.08, with z along the axis of Vzz; Pt3's d orbitals hold 9.01 electrons, and dxy + dx²−y² − (dxz + dyz)/2 − dz² is −0.02, with z along the axis of Vzz. These counts move charge from anions to cations, so they compare only between sites with like neighbours, and to about 0.03 electron. A positive imbalance makes Vzz more positive, but uneven p orbitals, which aren't counted, often outweigh it.", "The gradient at Pt1, Pt2 and Pt3 is what is left of large parts that cancel.", "At Sr, Sn, Si1 and Si2, a coarser mesh of k-points may change the gradient by up to a quarter, or by 0.04 × 10²¹ V/m² where it is small.", "We haven't compared a gradient at Pt1, Pt2 and Pt3 with measurement, so the known error doesn't cover it."]}, "run_times": {"this_property": ["r²SCAN single point with electric field gradients (10 atoms, 2,028 k-points): 2.0 min on 4 vCPUs (Intel Xeon).", "r²SCAN single point with electric field gradients on a coarser k-mesh as a check (10 atoms, 968 k-points): 2.3 min on 4 vCPUs (Intel Xeon).", "r²SCAN single point (10 atoms, 486 k-points): 39 s on 4 vCPUs (AMD EPYC).", "Together these used 20 vCPU-minutes."]}}